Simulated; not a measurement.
{"formula": "La12Ga6C", "space_group": "R-3", "property": "relaxed structure and formation energy", "method": {"name": "r²SCAN", "program": "dft", "known_error": "On alloys and other crystals with few anions or none in our tests, it missed measured formation enthalpies by 0.05 eV per atom and volumes by 1.5% on average. Its competing phases and elements may have used any of our builds. Put on one zero, their energies agreed within 0.13 meV per atom in nine of ten, but about one magnetic run in fifty ended in another state."}, "notes": ["The hull is built from a list of measured and predicted phases of these elements, in the same method. Most of those were relaxed by a learned potential and then loosely by DFT, which in a few left the potential's cell as it was.", "The states at the Fermi level are averaged over about 0.1 eV.", "A label such as La1 counts that element's sites, in the structure's order.", "Our list of phases has no other structure of this formula, so none was compared."], "caution": "Some of these results are doubtful; see the notes after them.", "values": {"formation_energy_eV_per_atom": -0.432, "energy_above_hull_meV_per_atom": 72, "cohesive_energy_eV_per_atom": 4.21, "band_gap_eV": 0.0, "states_at_fermi_level_per_eV_per_atom": 0.61, "unenhanced_sommerfeld_coefficient_mJ_per_K2_per_mol_of_atoms": 1.43, "density_g_per_cm3": 5.94, "volume_Å3_per_atom": 30.87, "magnetic_order": "ferromagnetic", "kind_of_order_is_decided_in_this_method": false, "net_moment_μB_per_formula_unit": 1.14, "dimensions_of_bonding": 3, "is_polar": false, "nearest_neighbours_Å": {"La–C": 2.59, "La–Ga": 3.05}, "neighbours": {"La1": "4 Ga at 3.09 to 3.21 Å and 7 La at 3.44 to 4.02 Å", "La2": "1 C at 2.59 Å, 4 Ga at 3.05 to 3.61 Å and 7 La at 3.55 to 3.89 Å", "Ga": "8 La at 3.05 to 3.61 Å", "C": "6 La at 2.59 Å [CLa₆ octahedron]"}, "lowest_mixture_of_other_formulas": [{"formula": "La5Ga3", "space_group": "P4/ncc", "share_of_atoms": 0.842, "formation_energy_eV_per_atom": -0.557, "structure_is_from": "the Materials Project"}, {"formula": "La2C", "space_group": "R-3m", "share_of_atoms": 0.158, "formation_energy_eV_per_atom": -0.223, "structure_is_by_analogy": true}], "energy_above_that_mixture_meV_per_atom": 72}, "structure": {"cell": {"a": 12.231, "c": 13.58}, "sites": [["La", "18f", 0.0392, 0.2064, 0.3874], ["La", "18f", 0.0501, 0.8597, 0.8879], ["Ga", "18f", 0.0111, 0.4096, 0.261], ["C", "3a", 0, 0, 0]], "relaxed_in": "r²SCAN", "before_relaxation": {"source": "a calculated one from the Alexandria database", "space_group": "R-3", "cell": {"a": 12.217, "c": 13.518}, "sites": [["La", "18f", 0.0408, 0.2036, 0.3856], ["La", "18f", 0.047, 0.8578, 0.8871], ["Ga", "18f", 0.0093, 0.4092, 0.2586], ["C", "3a", 0, 0, 0]]}}, "notes_on_the_results": {"notes": ["DFT reaches this structure both by itself and after a learned potential has taken the relaxation's first steps. No distortion of lower symmetry was looked for, except any that an order of spins or orbitals brings, so the crystal may be unstable against one.", "The formation energy is relative to double hcp La, α-Ga and graphite.", "The magnetic order is undecided, since a rougher run with opposed spins, which are slight within the atomic spheres, ended near or below parallel spins and wasn't followed up. DFT often gives a metal weak moments that the real one lacks, so this one's may not be real."]}, "run_times": {"relaxation_and_ground_state": ["The learned potential PET-MAD, first guess at the structure, which DFT may not use (19 atoms): 10 s on 4 vCPUs (AMD EPYC).", "r²SCAN single point, 3 runs (19 atoms): from 16 s (54 k-points, light settings) to 33 s (3×3×3 k-mesh, spin-polarised) on 4 vCPUs (AMD EPYC), summing to 73 s.", "r²SCAN single point, 8 runs (spin-polarised): from 30 s (19 atoms, 54 k-points, light settings) to 1.9 min (19 atoms, 160 k-points) on 16 vCPUs, summing to 7.6 min.", "r²SCAN relaxation, 2 runs (19 atoms, spin-polarised): 57 s (32 k-points, 4 steps) and 3.8 min (81 k-points, 8 steps) on 16 vCPUs (Intel Xeon).", "r²SCAN single point with band energies (19 atoms, 160 k-points, bands at 78 k-points, spin-polarised): 2.4 min on 16 vCPUs (Intel Xeon).", "Together these used 4.0 vCPU-hours."]}}